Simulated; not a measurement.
{"film": "amorphous SiOCN with 11% H", "guest": "Cs", "method": "Plane-wave PAW DFT in our DFT code, at Γ, in fixed periodic cells with one added atom of the guest. Many starts were proposed by a learned potential, and r²SCAN found every structure here, with a cutoff of 330 eV, coarse grids and a held total spin. Energies are single points at those structures, with a free spin and the program's search for lower electronic states, in r²SCAN, r²SCAN+rVV10 and PBEsol at 570 eV, and in HSE06 and DD-PBE0 at 510 eV. (The cutoffs are smooth, and the program's warnings quote their upper ends, 10% higher.) Another method may prefer another site, spin or path than r²SCAN's. DD-PBE0 is PBE0 with 1/ε∞ of exact exchange, here 0.36. A full shell with a wide gap was tested for a magnetic state only in r²SCAN. There is no spin–orbit coupling, and no thermal or zero-point term. A cell's highest filled and lowest empty Kohn–Sham levels are given where they lie at the guest, shifted for its images, which can put them outside the gap.", "cells": "The film is modelled by 5 periodic cells, with no surface, which were chosen from 12 for a low energy and a wide gap. Each was built from chosen groups, with no dangling bond, by Wooten, Winer and Weaire's bond switching on our own rough springs, at a chosen 2.25 g/cm³, so its chemistry is assumed, and a deposited film has more defects. The learned potential PET-MAD-S 1.6 then relaxed each, with or without a brief anneal, and kept whichever of 40 or more local disturbances lowered it, and r²SCAN+rVV10 relaxed it to zero stress. This record uses 3 of them.", "check_against_measurements": "We found no measured energy of solution or charge level to check these against. Ten ions' bonds in silica, two silicate glasses and As₂Se₃ were a mean of 3.7% from those in X-ray absorption, and mostly too long, which missed our mark of 3%. The measured ions have compensating charges nearby, which these lack, and six are in a glass of another composition.", "known_errors": "Cells scatter by a median 0.14 eV, and in 10 trials another seed's first search moved the stablest energy by a mean of 0.15 eV (each about 6% of a typical one), and at worst by 0.65 eV. In cells four times as large, 9 energies at charge +1 moved by a mean of 0.02 eV (about 1%), 16 at +2 by 0.10 eV (2%), and 10 at higher charges by 0.25 eV (5%), and at worst by 0.53 eV. About a tenth of charged sites have a potential that is centred away from the guest, and can be further off. VASP's r²SCAN, at the same structures, differed from 21 energies of solution by a mean of 0.04 eV (1.5%). A search twice as hard found a site over 0.1 eV lower for 16 of 81 charges, and ended that much higher for 3. Real films have rarer and deeper sites, and other defects, than a few small cells do, and their density may differ.", "film_alone": {"atoms_in_a_cell": {"Si": 40, "O": 40, "N": 18, "C": 10, "H": 14}, "density_g_per_cm3": 2.35, "r²SCAN_permittivity_at_Γ_as_a_median_of_three_cells": {"static": 4.79, "optical": 2.75}, "gap_at_Γ_eV": {"r²SCAN": 4.75, "r²SCAN+rVV10": 4.66, "PBEsol": 4.15, "HSE06": 5.63, "DD-PBE0": 7.36}}, "definitions": "An energy of solution is that of moving one atom from its own crystal (bcc Cs, relaxed in each semilocal method on a dense mesh), or from the vacuum, to the lowest site found in a cell. Any electrons go to or from the middle of that method's gap. A real contact sets another Fermi level, and each eV higher adds the charge × 1 eV, so a negative energy needn't mean that the metal dissolves. A charge is the whole cell's, and needn't be the guest's oxidation state. Its images are corrected by Kumagai and Oba's scheme. Charges from 0 to +1 were tried. A learned potential relaxed over 100 starts in a cell, in its voids and its bonds, and at each charge r²SCAN relaxed the lowest few and some others. The guest replaces no atom, so a slow reaction with the film could end lower. A charge has values only if r²SCAN leaves no loose electron, hole or spin in the film in at least half of the cells, though the film's own bonds may take up or give a pair of electrons. A level under 0 or over the gap lies in a band. Two of the film's atoms count as bonded up to 0.33 Å over their covalent radii's sum, unless both are Si, Ge, B or P and they share two or more N, O or C neighbours. A bond is listed as broken or made only if their distance also changes by over 0.5 Å, and a metal's contacts with metals, Si or Ge aren't listed.", "stablest_charge_at_mid-gap": {"r²SCAN": "+1", "r²SCAN+rVV10": "+1", "PBEsol": "+1", "HSE06": "+1", "DD-PBE0": "+1"}, "its_mean_energy_of_solution_eV": {"from_its_crystal": {"r²SCAN": -1.95, "r²SCAN+rVV10": -2.27, "PBEsol": -1.76}, "from_the_free_atom": {"r²SCAN": -2.62, "r²SCAN+rVV10": -3.04, "PBEsol": -2.53, "HSE06": -2.53, "DD-PBE0": -2.69}}, "references'_moments_μB": {"the_free_atom": 1.0}, "methods_agree_on": {"the_sign_from_its_crystal": true, "the_sign_from_the_free_atom": true}, "by_charge": {"+1": {"mean_from_its_crystal_eV": {"r²SCAN": -1.95, "r²SCAN+rVV10": -2.27, "PBEsol": -1.76}, "mean_from_the_free_atom_eV": {"r²SCAN": -2.62, "r²SCAN+rVV10": -3.04, "PBEsol": -2.53, "HSE06": -2.53, "DD-PBE0": -2.69}, "r²SCAN_lowest_sites": {"cell 1": {"from_its_crystal_eV": -1.9, "charge_correction_in_that_eV": 0.42, "film's_bonds_changed": "none", "neighbours_Å": "O 3.10, H 3.16, O 3.17, O 3.21, O 3.24, H 3.29, O 3.41, O 3.50, O 3.56, N 3.72", "guest's_Bader_charge_e": 0.93, "cell's_moment_μB": 0, "atoms_within_3.6_Å_of_the_guest_xyz": "O 1.54 2.43 -1.16; H -2.95 0.91 -0.66; O -0.91 -2.77 1.25; O 3.14 0.59 -0.25; O -1.80 -2.46 -1.08; H -0.70 3.10 0.85; O -2.36 -0.44 -2.43; O 2.82 -2.04 0.37; O -0.11 -1.36 -3.28"}, "cell 2": {"from_its_crystal_eV": -1.92, "charge_correction_in_that_eV": 0.43, "film's_bonds_changed": "none", "neighbours_Å": "O 2.89, O 3.04, O 3.17, O 3.28, O 3.28, N 3.31", "guest's_Bader_charge_e": 0.91, "cell's_moment_μB": 0, "atoms_within_3.6_Å_of_the_guest_xyz": "O 2.73 -0.62 -0.73; O -2.99 0.44 0.36; O 0.42 2.86 -1.30; O -2.02 2.24 -1.29; O -1.80 1.76 2.10; N -0.79 -2.36 -2.17; H -1.80 -2.69 0.93; H -3.08 -1.70 0.16"}, "cell 3": {"from_its_crystal_eV": -2.02, "charge_correction_in_that_eV": 0.47, "film's_bonds_changed": "none", "neighbours_Å": "O 3.13, O 3.26, O 3.32, O 3.40, O 3.56, O 3.59, O 3.68", "guest's_Bader_charge_e": 0.94, "cell's_moment_μB": 0, "atoms_within_3.6_Å_of_the_guest_xyz": "O -0.31 0.12 -3.11; O 2.71 -1.59 -0.85; O 3.24 0.52 0.50; O 1.68 -2.67 1.26; H -1.04 0.85 3.15; O -0.18 2.70 -2.31; O -3.55 0.42 0.29"}}}}, "charges_with_no_value": {"0": "In r²SCAN an electron lies in the film, away from the guest, in most or all of the cells."}, "run_times": ["the guest's starting places, by geometry alone, 3 runs: 12 to 15 s each on 4 vCPUs (AMD EPYC 9755).", "relaxations with a learned potential, and not DFT, 12 runs (123 atoms): 4 to 35 s each on one shared H100.", "relaxations at each charge, in r²SCAN at the searches' cutoff, in our DFT code, 3 runs (123 atoms): 35 to 52 s each on one H100.", "single points in r²SCAN, then r²SCAN+rVV10, then PBEsol, with the search for lower states, in our DFT code, 6 runs (122 to 123 atoms): 45 to 117 s each on 8 vCPUs (AMD EPYC, AMD EPYC 9755).", "single points in HSE06, then DD-PBE0, with the search for lower states, in our DFT code, 3 runs (122 atoms): 16 to 19 s each on one H200.", "single points in HSE06, then DD-PBE0, with the search for lower states, in our DFT code, 3 runs (123 atoms): 15 to 22 s each on one H100.", "relaxations of the film with the guest taken out, in r²SCAN at the searches' cutoff, in our DFT code, 3 runs (122 atoms): 50 to 63 s each on 4 vCPUs (AMD EPYC 9755).", "the free atom in r²SCAN, in our DFT code (1 atoms): 30 s on 8 vCPUs (AMD EPYC).", "the free atom in r²SCAN+rVV10, in our DFT code (1 atoms): 37 s on 8 vCPUs (AMD EPYC).", "the free atom in PBEsol, in our DFT code (1 atoms): 22 s on 8 vCPUs (AMD EPYC).", "the free atom in HSE06, in our DFT code (1 atoms): 32 s on 8 vCPUs (AMD EPYC).", "the free atom in DD-PBE0, in our DFT code (1 atoms): 68 s on 8 vCPUs (Intel Xeon).", "the guest's own crystal, relaxed in r²SCAN, in our DFT code (1 atoms): 26 s on 8 vCPUs (AMD EPYC).", "the guest's own crystal, relaxed in r²SCAN+rVV10, in our DFT code (1 atoms): 19 s on 8 vCPUs (AMD EPYC).", "the guest's own crystal, relaxed in PBEsol, in our DFT code (1 atoms): 12 s on 8 vCPUs (AMD EPYC)."]}